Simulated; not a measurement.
{"step": "CH2N* → CH2* + N*", "face": "Ir(111)", "about": "Part of a network of reactions for the thermal atomic layer deposition of Ir on itself. The slab was cut from the crystal at rev-vdW-DF2's lattice (a = 3.859 Å), and is 11.1 Å thick, with its lowest 67% of atoms held. In rev-vdW-DF2's tests of this slab with Cl, CO and an adatom, a finer k-mesh than the energies' moved an energy of adsorption by up to 0.02 eV (1.0%), a wider cell (where the site was the same) by 0.05 eV (2.3%), and more held layers by 0.06 eV (2.9%), where the percentages are of those energies' mean size.", "method": "Plane-wave PAW DFT in our DFT code. rev-vdW-DF2 made the structures and vibrations, from starts that learned potentials proposed, and r²SCAN+rVV10, optB88-vdW and RPBE are single points on those structures. optB88-vdW is close kin to rev-vdW-DF2, so their agreement shows little, and RPBE has no dispersion, so it binds large fragments too weakly. A star marks what is adsorbed. Each fragment is alone in its cell on a clean face, where a film that grows is crowded and rough. Energies are electronic, with no zero-point energy unless they say so. The slab is Ir96, with its lowest 64 atoms held, in a cell of 1.03 nm² by 27.5 Å, with a dipole correction. Its k-mesh is 2×2 shifted for structures and 3×3 shifted for energies, which are extrapolated from a Gaussian smearing of 0.2 eV. Each energy had a search for lower electronic states. rev-vdW-DF2's also tested for a magnet, and the other methods have spin only where it found one. Wavenumbers are with the slab held still, so by the reduced mass the stretch of a bond to one of its atoms is too low, by up to about half where that atom is much the lighter. Reactants and products are each at their lowest found, and apart, from runs that aren't among those timed here. Atoms count as bonded within 1.22 times the sum of their covalent radii plus 0.1 Å, and hollows of different stacking aren't told apart.", "search": "The learned potential PET-MAD began 18 scans and 40 guesses with the bonds half made, and refined the lowest, which it also tried at 24 other places. Another learned potential climbed from 32 copies of the lowest tops. DFT tried 4 of the lowest paths, and a lower one may exist. Moves between sites and conformers are taken to be faster than the step. One calculator jumped between all these structures, which is the likely cause of any warning on its trajectory's energy.", "known_errors": ["Against 15 barriers of small molecules on Ru, Rh, Ir and NiAl, derived from measurements (three are those of functionals that match molecular beams, one of them RPBE), the mean absolute error was 0.41 eV (46% of the mean size) in rev-vdW-DF2, 0.50 (55%) in r²SCAN+rVV10, 0.35 (39%) in optB88-vdW and 0.16 (18%) in RPBE. On average rev-vdW-DF2 put the 7 from the gas 0.56 eV (77%) too low, the 5 splittings on the surface 0.29 eV (31%) too low and the 3 recombinations 0.28 eV (22%) too high. In rev-vdW-DF2, 29 differences between them of over 0.2 eV (0.87 on average) were 58% off, and 86% had the right sign. So rev-vdW-DF2 missed our pass mark (0.2 eV and 25%, with differences under 50% off and 85% right in sign). RPBE met it. Trends between faces are barely tested. No measured case had a halogen, a precursor or a large ligand, or was on Mo or a silicide.", "A random 162 steps were searched again on PET-MAD alone, about three times as hard and from another seed. In rev-vdW-DF2 its top was over 0.1 eV lower (about 14% of a typical barrier) in 24, and that much higher in 11. Only 10 of the lower ones were converged saddles that lead to the products, and those were at most 0.5 eV lower.", "As a test of the program alone, VASP made r²SCAN+rVV10 single points on the same structures for 1099 steps of smaller fragments without spin. Its barriers differed from our DFT code's by a mean 0.004 eV (0.6% of their mean size), and by at most 0.03."], "outcome": "The top is a saddle that was converged on DFT's forces, with a negative curvature along its mode. DFT relaxations from its two sides gave the structures before and after it. Those could stop at 0.05 eV/Å, so either may be a shelf and no true minimum.", "top_above_the_reactants_eV": {"rev-vdW-DF2": 1.61, "r²SCAN+rVV10": 1.73, "optB88-vdW": 1.56, "RPBE": 1.56, "range": "0.17 eV, 11% of their mean size (0.17 eV without RPBE)"}, "reaction_energy_eV": {"rev-vdW-DF2": 0.13, "r²SCAN+rVV10": 0.11, "optB88-vdW": 0.15, "RPBE": 0.14, "range": "0.04 eV, 30% of their mean size (0.04 eV without RPBE)", "signs": "agree"}, "rates": {"about": "By transition-state theory, at kT/h over the highest in free energy of the top and the two sides, with no tunnelling, diffusion or count of equivalent paths. Where two fragments meet, a constant is per site, and is to be multiplied by both coverages. The adsorbate's atoms vibrate harmonically on a rigid slab, with imaginary modes and those under 50 cm⁻¹ raised to that, which understates the entropy of what is loosely bound.", "°C": [200, 300, 400], "forward": {"rev-vdW-DF2_zero_point_change_to_the_top_eV": -0.1, "rev-vdW-DF2_prefactor_over_the_top_at_300_°C_per_s": "1.7e+13", "log10_rate_constant_per_s": {"rev-vdW-DF2": [-3.0, -0.1, 2.0], "r²SCAN+rVV10": [-4.3, -1.1, 1.1], "optB88-vdW": [-2.4, 0.4, 2.3], "RPBE": [-2.5, 0.3, 2.3], "range": [1.9, 1.5, 1.2], "range_without_RPBE": [1.9, 1.5, 1.2]}}, "backward": {"rev-vdW-DF2_zero_point_change_to_the_top_eV": -0.01, "rev-vdW-DF2_prefactor_over_the_top_at_300_°C_per_s": "1.0e+13", "log10_rate_constant_per_s": {"rev-vdW-DF2": [-2.7, 0.1, 2.0], "r²SCAN+rVV10": [-4.2, -1.2, 1.0], "optB88-vdW": [-1.9, 0.7, 2.6], "RPBE": [-2.1, 0.6, 2.5], "range": [2.3, 1.9, 1.6], "range_without_RPBE": [2.3, 1.9, 1.6]}}}, "in_rev-vdW-DF2": {"apart": {"CH2N*": "C to 1 Ir; N to 3 Ir", "CH2*": "C to 2 Ir", "N*": "N to 3 Ir"}, "along_the_path": {"before": {"eV_against_the_top_on_the_structures_mesh": -1.46, "parting_C1–N4_Å": 1.39, "bonded": "C to 1 Ir; N to 3 Ir"}, "top": {"eV_against_the_top_on_the_structures_mesh": 0.0, "parting_C1–N4_Å": 1.99, "bonded": "C to 1 Ir; N to 3 Ir"}, "after": {"eV_against_the_top_on_the_structures_mesh": -0.81, "parting_C1–N4_Å": 3.29, "bonded": "C to 1 Ir; N to 3 Ir"}}, "at_the_top": {"bonds_to_the_slab_Å": {"C1–Ir(s)": [1.99], "N4–Ir(s)": [1.96, 1.97, 2.31]}, "own_bonds_Å": {"C1–H2": 1.09, "C1–H3": 1.09}, "bader_charge_e": -0.66, "bader_charges_e": {"C1": -0.08, "H2": 0.08, "H3": 0.08, "N4": -0.73}, "work_function_eV": {"clean": 5.75, "with_it": 5.41}, "d_band_centre_of_the_bonded_atoms_when_clean_eV": -2.13, "largest_move_of_a_slab_atom_Å": 0.22, "wavenumbers_cm-1": "497i 162 175 440 533 589 690 741 955 1345 2993 3091", "structure_Å": "C1 0.00 0.00 2.00; H2 0.92 -0.06 2.59; H3 -0.92 -0.06 2.59; N4 -0.01 -1.88 1.34; Ir(s) -0.02 0.88 0.22; Ir(s) -0.01 -3.83 0.10; Ir(s) -1.44 -1.51 0.04; Ir(s) 1.42 -1.52 0.04"}}, "run_times": ["a search for a fragment's poses with the learned potential PET-MAD (100 atoms): 245 s on 16 vCPUs (AMD EPYC).", "a search for a step's saddles with the learned potential PET-MAD (100 atoms): 1,773 s on 16 vCPUs (AMD EPYC).", "rev-vdW-DF2 search for a saddle and its ends in our DFT code, with the learned potential PET-MAD choosing the steps, 2 runs (100 atoms): 961 to 1,836 s each on 16 vCPUs (AMD EPYC).", "rev-vdW-DF2 relaxation of a slab in our DFT code (96 atoms): 58 s on 16 vCPUs (AMD EPYC).", "rev-vdW-DF2 single point on a slab in our DFT code, with a search for lower electronic states, 3 runs (96 to 100 atoms): 30 to 618 s each on 16 vCPUs (AMD EPYC).", "r²SCAN+rVV10 single point on a slab in our DFT code, with a search for lower electronic states, 2 runs (96 to 100 atoms): 206 to 338 s each on 16 vCPUs (AMD EPYC).", "optB88-vdW single point on a slab in our DFT code, with a search for lower electronic states, 2 runs (96 to 100 atoms): 52 to 108 s each on 16 vCPUs (AMD EPYC).", "RPBE single point on a slab in our DFT code, with a search for lower electronic states, 2 runs (96 to 100 atoms): 39 to 92 s each on 16 vCPUs (AMD EPYC).", "searches for saddles and their ends with a learned potential, and not DFT (100 atoms): 17 s on one shared H100.", "rev-vdW-DF2 force constants of an adsorbate by finite differences in our DFT code (100 atoms): 693 s on 16 vCPUs (AMD EPYC)."]}